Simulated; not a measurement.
{"formula": "CaMg2Ga10", "space_group": "Fmmm", "property": "relaxed structure and formation energy", "method": {"name": "r²SCAN", "program": "dft", "known_error": "On alloys and other crystals with few anions or none in our tests, it missed measured formation enthalpies by 0.05 eV per atom and volumes by 1.5% on average. Its competing phases and elements may have used any of our builds. Put on one zero, their energies agreed within 0.13 meV per atom in nine of ten, but about one magnetic run in fifty ended in another state."}, "notes": ["A learned potential took the relaxation's first steps, and DFT finished it. No distortion of lower symmetry was looked for, except any that an order of spins or orbitals brings, so the crystal may be unstable against one.", "The hull is built from a list of measured and predicted phases of these elements, in the same method. Most of those were relaxed by a learned potential and then loosely by DFT, which in a few left the potential's cell as it was.", "The states at the Fermi level are averaged over about 0.1 eV.", "A label such as Ga1 counts that element's sites, in the structure's order.", "The formation energy is relative to fcc Ca, hcp Mg and α-Ga.", "Our list of phases has no other structure of this formula, so none was compared."], "values": {"formation_energy_eV_per_atom": -0.07, "energy_above_hull_meV_per_atom": 166, "cohesive_energy_eV_per_atom": 2.68, "band_gap_eV": 0.0, "states_at_fermi_level_per_eV_per_atom": 0.37, "unenhanced_sommerfeld_coefficient_mJ_per_K2_per_mol_of_atoms": 0.87, "density_g_per_cm3": 5.17, "volume_Å3_per_atom": 19.41, "magnetic_order": "none", "dimensions_of_bonding": 3, "is_polar": false, "nearest_neighbours_Å": {"Ga–Ga": 2.67, "Mg–Ga": 2.82, "Ca–Ga": 3.24}, "neighbours": {"Ca": "16 Ga (4 at 3.24, 4 at 3.51 and 8 at 3.63 Å) and 4 Mg at 3.62 Å", "Mg": "8 Ga (4 at 2.82 and 4 at 2.89 Å), 2 Mg at 3.01 Å and 2 Ca at 3.62 Å [icosahedron]", "Ga1": "10 Ga (4 at 2.69, 4 at 2.91 and 2 at 3.01 Å) and 2 Ca at 3.51 Å [icosahedron]", "Ga2": "8 Ga at 2.69 to 3.25 Å, 2 Mg at 2.82 Å and 2 Ca at 3.63 Å", "Ga3": "7 Ga at 2.67 to 3.25 Å, 2 Mg at 2.89 Å and 1 Ca at 3.24 Å"}, "lowest_mixture_of_other_formulas": [{"formula": "Mg2Ga5", "space_group": "I4/mmm", "share_of_atoms": 0.538, "formation_energy_eV_per_atom": -0.137, "structure_is_from": "the Materials Project"}, {"formula": "CaGa4", "space_group": "I4/mmm", "share_of_atoms": 0.385, "formation_energy_eV_per_atom": -0.422, "structure_is_from": "the Materials Project"}, {"formula": "Ga", "share_of_atoms": 0.077}], "energy_above_that_mixture_meV_per_atom": 166}, "structure": {"cell": {"a": 6.024, "b": 12.704, "c": 13.186}, "sites": [["Ca", "4a", 0, 0, 0], ["Mg", "8d", 0.25, 0, 0.25], ["Ga", "8e", 0.25, 0.25, 0], ["Ga", "16m", 0, 0.1141, 0.393], ["Ga", "16m", 0, 0.1782, 0.1759]], "relaxed_in": "r²SCAN", "before_relaxation": {"source": "a calculated one from the Alexandria database", "space_group": "Fmmm", "cell": {"a": 5.905, "b": 13.151, "c": 13.477}, "sites": [["Ca", "4a", 0, 0, 0], ["Mg", "8d", 0.25, 0, 0.25], ["Ga", "8e", 0.25, 0.25, 0], ["Ga", "16m", 0, 0.1099, 0.3948], ["Ga", "16m", 0, 0.1797, 0.1768]]}}, "notes_on_the_results": {"notes": ["No moments survive from a start with parallel spins."]}, "run_times": {"relaxation_and_ground_state": ["The learned potential PET-MAD, first guess at the structure, which DFT may not use (13 atoms): 15 s on 4 vCPUs (AMD EPYC).", "r²SCAN single point, 2 runs (13 atoms): 9 s (160 k-points, light settings) and 11 s (45 k-points, spin-polarised) on 4 vCPUs (AMD EPYC).", "r²SCAN single point, 2 runs (13 atoms): 10 s (160 k-points, spin-polarised, light settings) and 15 s (360 k-points) on 16 vCPUs (Intel Xeon).", "r²SCAN relaxation (13 atoms, 160 k-points, 5 steps): 7 s on 16 vCPUs (AMD EPYC).", "r²SCAN single point with band energies (13 atoms, 180 k-points, bands at 160 k-points): 48 s on 16 vCPUs (AMD EPYC).", "Together these used 24 vCPU-minutes."]}}